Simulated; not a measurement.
{"formula": "Cd2P3Cl", "space_group": "C2/c", "property": "spin–orbit splittings at the band edges", "method": {"name": "r²SCAN with spin–orbit coupling", "program": "dft", "known_error": "In our tests on 11 semiconductors with no atom heavier than tellurium, r²SCAN's split-off energies were typically 5% under the measured ones (in Carrier and Wei, arXiv:cond-mat/0403409), while its gaps are usually too narrow, and its spin splittings have had only one test against measurement (Sakano et al., arXiv:1205.3005)."}, "notes": ["The bands, and so the gap, were made self-consistent with spin–orbit coupling, with no atom moved.", "The crystal has an inversion, which with time reversal keeps every level twofold, so no band's spins are split.", "Coordinates of k are in the reciprocal axes of the conventional cell.", "The remaining notes are on the crystal's structure and ground state.", "The gap in r²SCAN is typically 20 to 30% too narrow, by our tests."], "values": {"r²SCAN_gap_without_the_coupling_eV": 1.48, "r²SCAN_gap_with_the_coupling_eV": 1.48, "valence_top_at": "near k = (0.75, 0, −0.25)", "conduction_bottom_at": "near k = (0, 0.58, 0)", "valence_spin_splitting_meV": 0, "valence_spin_splitting_coefficient_α_eV_Å": 0, "conduction_spin_splitting_meV": 0, "conduction_spin_splitting_coefficient_α_eV_Å": 0}, "measured": ["Measured: band gap 1.87 eV (powder)."], "structure": {"cell": {"a": 8.027, "b": 9.055, "c": 7.6, "beta": 100.58}, "sites": [["Cd", "8f", 0.2433, 0.1514, 0.2868], ["P", "4e", 0, 0.8038, 0.25], ["P", "8f", 0.1159, 0.0463, 0.9653], ["Cl", "4e", 0, 0.3636, 0.25]], "relaxed_in": "r²SCAN", "starting_structure": "a calculated one from the Materials Project"}, "ground_state": {"method": "r²SCAN", "program": "dft", "energy_above_hull_meV_per_atom": 2, "magnetic_order": "none"}, "notes_on_the_results": {"notes": ["Without the coupling, neither edge is a threefold level that lies clear of the other bands, so no split-off energy is given."]}, "run_times": {"this_property": ["r²SCAN+SOC single point with band energies (12 atoms, 36 k-points, with a search for the band edges over many further k-points): 11 s on 16 vCPUs (AMD EPYC)."]}}